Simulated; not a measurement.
{"formula": "Cu2MgSiS4", "space_group": "Pmn2_1", "property": "electric field gradients and quadrupole couplings", "method": {"name": "r²SCAN", "program": "dft", "known_error": "In our tests on 74 crystals, 83 quadrupole couplings of various elements lay typically 10% from the measured ones, and within 25% four times in five, though small ones can be far off."}, "notes": ["The gradients are for atoms at rest. Vzz is the tensor's principal value of largest size. A coupling is the size of eQVzz/h, for the isotope's tabulated quadrupole moment Q (Stone, IAEA, INDC(NDS)-0833, 2021). A site's number counts its element's sites in the structure's order.", "The remaining notes are on the crystal's structure and ground state.", "r²SCAN puts Cu's and Ag's filled d levels too high, so such a compound's gap is typically 0.6 to 1.1 eV too narrow, and can close."], "caution": "Some of these results are doubtful; see the notes after them.", "values": {"sites": {"Cu": {"Vzz_1e21_V_per_m2": -1.44, "asymmetry": 1.0, "isotope": "63Cu", "quadrupole_coupling_size_MHz": 7.66, "highest_NQR_line_MHz": 4.42}, "Mg": {"Vzz_1e21_V_per_m2": 0.52, "asymmetry": 0.47, "isotope": "25Mg", "quadrupole_coupling_size_MHz": 2.51, "highest_NQR_line_MHz": 0.725}, "Si": {"Vzz_1e21_V_per_m2": 0.198, "asymmetry": 0.88}, "S1": {"Vzz_1e21_V_per_m2": 9.66, "asymmetry": 0.02, "isotope": "33S", "quadrupole_coupling_size_MHz": 16.2, "highest_NQR_line_MHz": 8.11}, "S2": {"Vzz_1e21_V_per_m2": 10.8, "asymmetry": 0.2, "isotope": "33S", "quadrupole_coupling_size_MHz": 18.1, "highest_NQR_line_MHz": 9.13}, "S3": {"Vzz_1e21_V_per_m2": 9.58, "asymmetry": 0.18, "isotope": "33S", "quadrupole_coupling_size_MHz": 16.1, "highest_NQR_line_MHz": 8.08}}}, "structure": {"cell": {"a": 7.543, "b": 6.405, "c": 6.17}, "sites": [["Cu", "4b", 0.2479, 0.1767, 0], ["Mg", "2a", 0, 0.3438, 0.4894], ["Si", "2a", 0, 0.6782, 0.9919], ["S", "2a", 0, 0.3589, 0.8887], ["S", "2a", 0, 0.6953, 0.3389], ["S", "4b", 0.2284, 0.8381, 0.8691]], "relaxed_in": "r²SCAN", "starting_structure": "a measured one from the Crystallography Open Database"}, "ground_state": {"method": "r²SCAN", "program": "dft", "energy_above_hull_meV_per_atom": 2, "magnetic_order": "none"}, "notes_on_the_results": {"notes": ["By Löwdin's projections, Cu's d orbitals hold 9.83 electrons, and dxy + dx²−y² − (dxz + dyz)/2 − dz² is −0.01, with z along the axis of Vzz. These counts move charge from anions to cations, so they compare only between sites with like neighbours, and to about 0.03 electron. A positive imbalance makes Vzz more positive, but uneven p orbitals, which aren't counted, often outweigh it.", "Where the asymmetry is near 1, Vzz's sign and axis say little."]}, "run_times": {"this_property": ["r²SCAN single point with electric field gradients (16 atoms, 150 k-points): 34 s on 4 vCPUs (AMD EPYC).", "r²SCAN single point (16 atoms, 150 k-points): 42 s on 4 vCPUs (AMD EPYC).", "Together these used 5.1 vCPU-minutes."]}}